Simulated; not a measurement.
{"formula": "Ca2SiO4", "space_group": "Pnma", "property": "point defect", "of": {"defect": "interstitial Si"}, "method": {"name": "r²SCAN supercell at one k-point, searched from several starting structures in PBEsol, corrected for its size, and set against HSE06's band edges, with the energies of the states that are stable or nearly so from a larger supercell of 280 atoms", "program": "VASP 6.6.1, with our DFT code for the band edges and the permittivity, and pydefect 0.10.1 for the correction", "known_error": "This sort of defect wasn't checked systematically, but donors' levels deeper than 0.1 eV were 0.4 eV from measured ones on average, and anion vacancies' 0.6 eV; formation energies were 0.5 eV off for Schottky and Frenkel pairs, nearly all in halides, and a like calculation of neutral oxygen vacancies was 0.8 eV off; those tests had no larger supercell."}, "notes": ["Charges from +4 to 0 were calculated, in a supercell of 112 atoms whose images lie 12.2 Å apart. There, at one mean-value k-point, away from Γ, VASP relaxed 35 defect structures with PBEsol, and then, with r²SCAN, the best at each charge that the defect held. A relaxation stops, often at its first step in the second functional, once it is predicted to gain under 4 meV more in the first or 8 meV in the second, and that gain is counted. One that runs out of steps may have up to 50 meV left. The size correction (after Kumagai and Oba) uses a static permittivity of 7.2 to 8.1 by axis.", "The remaining notes are on the crystal's structure and ground state.", "The gap in r²SCAN is typically 20 to 30% too narrow, by our tests."], "caution": "Some of these results are doubtful; see the notes after them.", "values": {"host_band_gap_eV": 5.93, "stable_charges": [4, 2, 1, 0], "further_charges_may_be_stable": true, "transition_levels": [{"charges": "+4/+2", "above_valence_band_eV": 2.83, "below_conduction_band_eV": 3.1}, {"charges": "+2/+1", "above_valence_band_eV": 3.45, "below_conduction_band_eV": 2.48}, {"charges": "+1/0", "above_valence_band_eV": 4.71, "below_conduction_band_eV": 1.22}], "formation_energy_with_fermi_level_at_valence_band_top_eV": {"+4": -8.65, "+3": -5.5, "+2": -3.0, "+1": 0.46, "0": 5.16}, "formation_energy_with_fermi_level_in_mid_gap_eV": 2.93, "growth_for_these_energies": {"favours_the_defect": "most", "chemical_potentials_from_elements_at_0_K_eV": {"Si": 0.0}, "in_equilibrium_with": ["elemental Si"]}, "opposite_growth": {"chemical_potentials_from_elements_at_0_K_eV": {"Si": -8.21}, "in_equilibrium_with": ["O₂ gas at 1000 K and 1 bar", "solid CaO from the Materials Project"], "adds_to_formation_energy_eV": 8.21}, "unpaired_electrons": {"+4": 0, "+2": 0, "+1": 1, "0": 0}, "capture_of_a_carrier": {"charge_before": 3, "captures": "hole", "zero_phonon_line_eV": 3.15, "relaxation_energy_eV": 2.86, "mean_phonon_energy_meV": 60, "huang_rhys_factor": 47.8, "classical_barrier_to_nonradiative_capture_eV": 0.01, "emission_peak_if_radiative_eV": null, "emission_width_at_300_K_eV": null}}, "structure": {"cell": {"a": 11.206, "b": 6.748, "c": 5.075}, "sites": [["Ca", "4a", 0, 0, 0], ["Ca", "4c", 0.2193, 0.25, 0.4903], ["Si", "4c", 0.4036, 0.25, 0.9272], ["O", "4c", 0.0391, 0.25, 0.7028], ["O", "4c", 0.4073, 0.25, 0.2475], ["O", "8d", 0.1623, 0.5555, 0.297]], "relaxed_in": "r²SCAN", "starting_structure": "a measured one from the Crystallography Open Database"}, "ground_state": {"method": "r²SCAN", "program": "our DFT code", "energy_above_hull_meV_per_atom": 0, "magnetic_order": "none"}, "notes_on_the_results": {"notes": ["Aligned by the mean electrostatic potential, HSE06's valence-band top lies 0.79 eV below r²SCAN's, and its conduction-band bottom 0.34 eV above r²SCAN's, whose gap is 4.80 eV with the supercell's settings. Unless it is said below, a deep level stays put while those edges move, so its depth changes by that edge's shift.", "With r²SCAN, VASP also relaxed the states that are stable or nearly so in a larger supercell, of 280 atoms whose images lie 16.6 Å apart, and corrected them likewise. That changed their energies by +0.02 eV at +4, −0.03 eV at +3, −0.01 eV at +2, −0.04 eV at +1 and +0.03 eV at 0. The results include those changes, while the structures, the relaxation that follows a capture and any other state's energy are the first cell's. Counting from the valence-band top, the first cell alone gave (+4/+2) at 2.84 eV; (+2/+1) at 3.48 eV; (+1/0) at 4.64 eV.", "The level (+4/+2) takes more than one electron at once (negative U), and there the charge +3 lies 0.33 eV higher.", "At a charge of +2, it has 3 O at 1.77 Å, and one Ca atom has moved 1.4 Å away from it. At a charge of +1, with one unpaired electron and 52% of the atoms' spin on one Si, it has 2 O at 1.74 to 1.77 Å. At a charge of +4, it has 4 O at 1.65 Å, and one Ca atom has moved 1.6 Å away from it. At a charge of 0, it has 2 O at 1.84 to 1.87 Å.", "At a charge of +3 the defect can capture a hole from the valence-band top, which frees 3.15 eV. The atoms then move, by 4.0 amu^½ Å in mass-weighted distance, and give 2.86 eV to phonons, so the emission peaks at 0.29 eV. Of that relaxation, 0.49 eV is the correction for the cell's size, mostly for the ions' polarisation beyond it. The motion and its forces are only those within the cell. By the forces that set off that motion, the phonons' mean energy is 60 meV, and so the Huang–Rhys factor is 48. That makes the band 0.97 eV wide at half its height in the cold, and 1.08 eV at 300 K. The two states' parabolas cross 0.01 eV up, which is the classical barrier to capture without light. Any error in HSE06's gap passes into these energies. This capture is at the level (+4/+3), 3.15 eV above the valence-band top and 2.78 eV below the conduction-band bottom. That isn't among the levels above, since the state at a charge of +3 misses being stable by 0.33 eV where it comes nearest. In that state, with one unpaired electron and 79% of the atoms' spin on one Si and two O, it has 4 O at 1.71 to 1.81 Å, and one Ca atom has moved 1.5 Å away from it. Stiff modes rule the phonons' mean energy, so the Huang–Rhys factor is a lower bound. By these energies so much of what the capture frees goes to phonons that it would hardly give light, so its peak and width are only for information. The hole is taken from its band's edge, though by this method it first traps itself in this crystal, by 0.75 eV, which would lower the zero-phonon line by as much. In our tests in GaN, this method's emission peaks were 0.15 to 0.9 eV too low.", "No run was made at a negative charge, since the search stops where PBEsol shows no level of the defect's own for more electrons, so such a state isn't ruled out.", "O₂ is taken as no richer than at 1000 K and 1 bar, and all else is at 0 K. With the Fermi level less than 2.16 eV above the valence-band top its energy is below zero, so it would form until it had pushed the Fermi level back.", "The size correction reaches 3.9 eV in the first supercell, so the energy at a charge of +4 and +3 is less sure. Each charge's spin was chosen at a k-point that splits degenerate levels, and in PBEsol unless another came close there, so a higher one may be the true one. Only its likeliest places were calculated, so a lower one may have been missed. Only the nearest neighbours are listed, so longer bonds may be left out. HSE06 often makes so wide a gap too narrow, by a few tenths of an eV or, in the widest, by over 2 eV, so levels may lie further from one edge or both than is given, and one just inside the true gap may be missed. The edges' error also passes into the formation energies of charged states, and of those with a shallow or localised carrier."]}, "run_times": {"this_property": ["Our DFT code, r²SCAN single point (28 atoms, 24 k-points): 14 s on 4 vCPUs (AMD EPYC).", "Our DFT code, HSE06 single point with band energies (28 atoms, 18 k-points, bands at 8 k-points): 2.5 min on 16 vCPUs (AMD EPYC).", "Our DFT code, r²SCAN single point with band energies (28 atoms, 64 k-points, bands at 4 k-points): 24 s on 4 vCPUs (AMD EPYC).", "Our DFT code, r²SCAN DFPT Γ-point phonons, permittivity and Born charges with their ground state (28 atoms, 24 k-points, further k-points of its own for the field's response): 63 s on 16 vCPUs (AMD EPYC).", "pydefect, finite-size charge corrections, 36 runs: 2 to 4 s each on 4 vCPUs (AMD EPYC), summing to 84 s.", "Its runs, timed or not, include those on the perfect crystal, and any on an element, but not those behind its hull of competing phases."]}}